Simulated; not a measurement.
{"formula": "CdBeTe2", "space_group": "Pmn2_1", "property": "Seebeck coefficient against doping and temperature", "of": {"carriers": "electrons"}, "method": {"name": "Boltzmann equation at a constant relaxation time, on r²SCAN's bands with spin–orbit coupling and without rVV10", "program": "The DFT code and BoltzTraP2 26.3.1", "known_error": "In our only tests with gaps over 1 eV in r²SCAN, on three oxides and TiCoSb, whose gaps reach 2.2 eV, it fell short of all 14 measured coefficients, typically by a third. Our checks add no k-points between the lines that a note describes, so a value can occasionally be off by several times what they show, above all where many bands cross near an edge, as in a supercell."}, "notes": ["Each mass is that of one parabolic band with as many electrons and the same conductivity or Seebeck coefficient.", "The values without an axis are for grains of all orientations side by side.", "While one sign of carrier conducts, the coefficient depends on how the relaxation time changes with energy, and not on its length. The second set of values has scattering in proportion to the density of states, which in doped crystals missed measurements by more, nearly always falling short, and sometimes had the wrong sign.", "Doping only moves the Fermi level in the static crystal's bands, which is crude at 10²¹ per cm³. Phonon drag and polarons are left out, and whether the crystal can be so doped or so heated isn't calculated.", "The remaining notes are on the crystal's structure and ground state.", "The gap in r²SCAN+rVV10 is typically 20 to 30% too narrow, by our tests.", "With spin–orbit coupling a gap in r²SCAN+rVV10 is usually too narrow, so it needn't be nearer the real one than the gap without."], "structure": {"cell": {"a": 4.235, "b": 8.678, "c": 6.062}, "sites": [["Cd", "2a", 0, 0.1442, 0], ["Be", "2a", 0, 0.6098, -0.0005], ["Te", "2a", 0, 0.4031, 0.277], ["Te", "2a", 0, 0.8522, 0.2005]], "relaxed_in": "r²SCAN+rVV10", "starting_structure": "a calculated one from the Alexandria database"}, "values": {"net_doping_per_cm3": [1e+18, 1e+19, 1e+20, 1e+21], "seebeck_coefficient_microvolt_per_K": {"300 K": [-410, -219, -77, -43], "600 K": [-513, -319, -154, -82], "900 K": [-594, -398, -223, -115]}, "seebeck_coefficient_with_scattering_by_density_of_states_microvolt_per_K": {"300 K": [-362, -174, -42, 7], "600 K": [-449, -254, -84, 2], "900 K": [-503, -306, -124, -9]}, "seebeck_coefficient_by_axis_microvolt_per_K": {"a": {"300 K": [-404, -213, -75, -47], "600 K": [-508, -313, -151, -88], "900 K": [-592, -396, -223, -123]}, "b": {"300 K": [-411, -220, -77, -40], "600 K": [-512, -317, -150, -77], "900 K": [-590, -394, -216, -111]}, "c": {"300 K": [-413, -223, -88, -49], "600 K": [-533, -339, -180, -88], "900 K": [-626, -431, -254, -121]}}, "conductivity_over_relaxation_time_1e18_per_ohm_m_s": {"300 K": [0.072, 0.72, 6.9, 63], "600 K": [0.07, 0.7, 6.8, 60], "900 K": [0.067, 0.67, 6.6, 56]}, "conductivity_over_relaxation_time_by_axis_1e18_per_ohm_m_s": {"a": {"300 K": [0.05, 0.49, 4.4, 40], "600 K": [0.046, 0.46, 4.3, 38], "900 K": [0.043, 0.43, 4.2, 36]}, "b": {"300 K": [0.15, 1.5, 14, 120], "600 K": [0.14, 1.4, 14, 110], "900 K": [0.14, 1.3, 13, 100]}, "c": {"300 K": [0.021, 0.21, 2.1, 31], "600 K": [0.021, 0.22, 2.3, 29], "900 K": [0.023, 0.24, 2.5, 27]}}, "undoped_seebeck_coefficient_microvolt_per_K": {"900 K": -212}, "undoped_seebeck_coefficient_with_scattering_by_density_of_states_microvolt_per_K": {"900 K": -329}, "undoped_seebeck_coefficient_by_axis_microvolt_per_K": {"a": {"900 K": 475}, "b": {"900 K": -1040}, "c": {"900 K": 185}}, "undoped_conductivity_over_relaxation_time_1e18_per_ohm_m_s": {"900 K": 9.9e-05}, "undoped_conductivity_over_relaxation_time_by_axis_1e18_per_ohm_m_s": {"a": {"900 K": 0.00012}, "b": {"900 K": 0.00013}, "c": {"900 K": 4.8e-05}}, "undoped_carriers_of_each_sign_per_cm3": {"900 K": 860000000000000.0}, "fermi_level_above_the_conduction_band_bottom_eV": {"300 K": [-0.06, 0.01, 0.14, 0.44], "600 K": [-0.17, -0.05, 0.12, 0.42], "900 K": [-0.32, -0.13, 0.08, 0.38]}, "conductivity_mass_in_electron_masses": {"300 K": [0.39, 0.39, 0.41, 0.45], "600 K": [0.4, 0.4, 0.41, 0.47], "900 K": [0.42, 0.42, 0.43, 0.51]}, "seebeck_mass_in_electron_masses": {"300 K": [0.52, 0.52, 0.58, 1.4], "600 K": [0.58, 0.59, 0.68, 1.4], "900 K": [0.73, 0.74, 0.84, 1.4]}, "highest_power_factor_over_relaxation_time_1e10_W_per_m_K2_s": {"300 K": 11, "600 K": 40, "900 K": 74}, "doping_at_that_power_factor_per_cm3": {"300 K": 1e+21, "600 K": 1e+21, "900 K": 1e+21}, "seebeck_coefficient_at_that_power_factor_microvolt_per_K": {"300 K": -43, "600 K": -82, "900 K": -115}, "with_a_coefficient_of_at_least_100_microvolt_per_K": {"highest_power_factor_over_relaxation_time_1e10_W_per_m_K2_s": {"300 K": 4.2, "600 K": 30}, "doping_at_that_power_factor_per_cm3": {"300 K": 4e+19, "600 K": 5e+20}, "seebeck_coefficient_at_that_power_factor_microvolt_per_K": {"300 K": -124, "600 K": -100}}, "gap_of_these_bands_eV": 1.75}, "ground_state": {"method": "r²SCAN+rVV10", "program": "dft", "energy_above_hull_meV_per_atom": 39, "magnetic_order": "none"}, "notes_on_the_results": {"notes": ["The bands have a gap of 1.75 eV, against a gap of 1.93 eV without spin–orbit coupling.", "Within 0.3 eV of their bottom, the conduction bands have minima at Γ (one valley), at Γ (one valley, 0.16 eV higher), at the zone-boundary point k = (0.5, 0, 0.5) (one valley, 0.26 eV higher) and at the zone-boundary point k = (0.5, 0, 0.5) (one valley, 0.29 eV higher). Here k is in the reciprocal axes of the conventional cell. Valleys with a barrier of under 15 meV between them count as one. Where two bands cross, the interpolation can make the crossing look like a valley.", "The sums count the calculated bands' states within 1.2 eV of the band edges, with BoltzTraP2's limit on the Fermi function's argument (fd._FD_XMAX) set to 60. For the second set, our script finds the mean squared velocity at each energy in bins of 0.005 meV, on up to eight randomly shifted k-meshes.", "BoltzTraP2 interpolated the bands from 936 k-points that symmetry leaves distinct, and misses further points near the edges by about 1 meV. The crystal's lattice planes lie up to 8.7 Å apart, so each k-point near a band edge was put on a line of 12 across the zone, at right angles to those planes. As a check, the sums were repeated with lines of half as many, and with a Fourier series that is smoother from one line to the next, each time with other random shifts. That changes the given tables of Seebeck coefficients and conductivities by 2% or less, with a coefficient's size taken as at least 86 μV/K and at most 500.", "The undoped values hang on the gap, and the coefficient above all on the assumption that electrons and holes have the same relaxation time. At 900 K they hold only for a perfect crystal, since a real one's defects can outnumber so few carriers. At 300 and 600 K so few carriers cross the gap that they aren't given.", "The highest power factor is sought among the dopings of 10¹⁷ to 10²¹ per cm³ that give the coefficient the carriers' own sign, and leave the Fermi level within 0.5 eV of the gap. At 300, 600 and 900 K it is still rising at one of those limits. At 300 and 600 K its coefficient is under 100 μV/K in size, so the carriers' own conduction of heat would leave a poor thermoelectric.", "The remaining notes are on the crystal's structure and ground state.", "Another structure of this formula, one built by analogy in space group I-42d, lies 21 meV per atom below the crystal."]}, "run_times": {"this_property": ["r²SCAN single point, 2 runs (8 atoms): 10 s (54 k-points) and 16 s (180 k-points) on 4 vCPUs (AMD EPYC).", "r²SCAN single point with band energies, 2 runs (8 atoms, 54 k-points): 11 s (bands at 8 k-points) and 23 s (bands at 71 k-points) on 4 vCPUs (AMD EPYC).", "r²SCAN+SOC single point with band energies, 4 runs (8 atoms, 54 k-points): from 23 s (bands at 42 k-points) to 46 s (bands at 153 k-points) on 16 vCPUs (Intel Xeon), summing to 2.3 min.", "r²SCAN+SOC single point with band energies, 3 runs (8 atoms, 54 k-points, bands at 209 k-points): 7.0 to 8.1 min each on 4 vCPUs (Intel Xeon), summing to 22 min.", "BoltzTraP2, band interpolation and Boltzmann transport, 3 runs (8 atoms, 16 bands): from 37 s to 69 s (both of those: 936 irreducible k-points) on 4 vCPUs (AMD EPYC), summing to 2.8 min.", "BoltzTraP2, band interpolation and search for valleys (8 atoms, 16 bands, 315 irreducible k-points): 10 s on 4 vCPUs (AMD EPYC).", "Together these used 2.4 vCPU-hours."]}}